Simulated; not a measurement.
{"formula": "YPd3", "space_group": "Pm-3m", "property": "relaxed structure and ground state", "method": {"name": "HSEsol", "program": "dft", "in_general": "The crystal is relaxed with density functional theory in a plane-wave PAW code, using HSEsol, a hybrid of PBEsol with a quarter of exact exchange at short range, with spin. DFT starts from a learned potential's guess (PET-MAD or PET-OMat) where that lies near the starting structure, and from the starting structure too where the guess goes far. A few collinear magnetic orders are tried wherever a moment survives, and the relaxation keeps the starting symmetry unless such an order lowers it. All this is at 0 K, for perfectly ordered crystals, without zero-point energy, spin–orbit coupling, a Hubbard U or long-range dispersion forces. Here r²SCAN relaxes each crystal first and searches its magnetic orders. HSEsol then relaxes it again on a coarser k-mesh, and its energy is corrected to the usual mesh by the change that r²SCAN shows between the two. In HSE06, where we tested it, that leaves an error of about 2 meV per atom in an insulator, and up to 20 in a metal. Where both functionals give a crystal no moments and a gap of over 0.15 eV, and r²SCAN shows that the coarser mesh displaces its structure, that is corrected in the same way.", "caveats": ["HSEsol keeps HSE06's screening length, which HSE06's authors chose partly by its agreement with 13 solids' measured band gaps."]}, "notes": ["HSEsol began from r²SCAN's result, and ran on a coarser k-mesh. Its energy is corrected to the usual mesh by the change that r²SCAN shows between the two, which in a metal leaves it uncertain by 5 to 20 meV per atom."], "structure": {"cell": {"a": 4.05}, "sites": [["Y", "1a", 0, 0, 0], ["Pd", "3c", 0, 0.5, 0.5]], "relaxed_in": "HSEsol", "starting_structure": "a measured one from the Crystallography Open Database", "before_relaxation": {"space_group": "Pm-3m", "cell": {"a": 4.068}, "sites": [["Y", "1a", 0, 0, 0], ["Pd", "3c", 0, 0.5, 0.5]]}}, "values": {"volume_Å3_per_atom": 16.61, "density_g_per_cm3": 10.2, "formation_energy_eV_per_atom": -1.037, "band_gap_eV": 0.0, "magnetic_order": "none"}, "measured": ["Measured at an unlisted temperature: a = 4.068 Å (Loebich and Raub, Journal of the Less-Common Metals 30, 47, 1973; COD 1522384). The relaxed volume is 1.3% smaller."], "notes_on_the_results": {"notes": ["Relaxed YPd₃: space group Pm-3m, 4 atoms in the primitive cell, 16.61 Å³ per atom, 10.20 g/cm³", "Neighbours: Y has 12 Pd at 2.86 Å [cuboctahedron]. Pd has 4 Y at 2.86 Å and 8 Pd at 2.86 Å [cuboctahedron].", "Formation energy: −1.037 eV per atom, from hcp Y (space group P6_3/mmc, ferromagnetic in the lowest state that our search found in HSEsol, unlike the real metal) and fcc Pd (space group Fm-3m, ferromagnetic in the lowest state that our search found in HSEsol, unlike the real metal).", "Magnetism: no moments. No lower state with moments came from a search in r²SCAN, or from a start with high spins in HSEsol.", "r²SCAN had relaxed the crystal to 17.17 Å³ per atom.", "Band gap (HSEsol): none, so it is a metal."]}, "run_times": {"this_calculation": ["r²SCAN single point, 6 runs (4 atoms): from 4 s (500 k-points, spin-polarised, light settings) to 6 s (3,456 k-points) on 4 vCPUs (AMD EPYC), summing to 28 s.", "r²SCAN relaxation, 2 runs (4 atoms): 5 s (9×9×9 k-mesh, 2 steps) and 13 s (3,456 k-points, 5 steps) on 4 vCPUs (AMD EPYC).", "HSEsol single point, 3 runs (4 atoms, 500 k-points): from 28 s to 61 s (spin-polarised) on 16 vCPUs, summing to 2.3 min.", "HSEsol relaxation (4 atoms, 500 k-points, 5 steps): 93 s on 16 vCPUs (Intel Xeon).", "Together these used 64 vCPU-minutes."]}}